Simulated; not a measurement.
{"formula": "CuAs2O4", "space_group": "P4_2/mbc", "property": "the phonon spectrum, its stability, and the vibrational entropy and zero-point energy", "method": {"name": "harmonic phonons, starting from the crystal as relaxed in r²SCAN", "program": "dft", "settings": {"functional": "r2SCAN"}, "run_in": "r²SCAN", "as_run": ["Harmonic phonons with r²SCAN, by frozen waves at 6 distinct wavevectors, interpolated by phonopy from a superlattice that is at least 11 Å across. The LO–TO splitting is from Born charges and ε∞ found by perturbation theory with PBEsol+U, on the crystal as relaxed in that, with a U of 7 eV on Cu."], "by_quantity": ["standard entropy: r²SCAN, harmonic, at 298 K", "heat capacity: r²SCAN, harmonic, at constant volume, at 298 K", "highest phonon at Γ without LO–TO splitting: r²SCAN, harmonic"], "in_general": "Force constants come from frozen waves, after relaxing the crystal again if the functional is another, and the LO–TO splitting from Born charges. Anharmonicity is left out, so a structure that heat keeps stable can have imaginary modes. Soft modes depend strongly on the cell, and therefore on the functional. Nine in ten simple crystals' entropies lie within 6% of measured ones (76 tests; CRC Handbook; Robie and Hemingway, 1995). The DFT code gives the forces and Born charges. Our own scripts find the force constants and frequencies at the calculated wavevectors. phonopy interpolates between them, and the scripts sum over its modes."}, "notes": ["Dispersion: every mode's frequency in cm⁻¹ along three lines from Γ, in the reciprocal axes of the conventional cell, up to the wave that doubles the primitive cell. A point with * is interpolated. At ζ = 0 the modes have the field of a long wave along that line."], "values": {"has_no_imaginary_phonon_by_r²SCAN": true, "lowest_optical_phonon_at_Γ_(negative_if_imaginary)_by_r²SCAN_in_cm⁻¹": 32, "highest_phonon_at_Γ_without_the_LO_shift_by_r²SCAN_in_cm⁻¹": 784, "lowest_phonon_among_the_waves_that_double_the_cell_(negative_if_imaginary)_by_r²SCAN_in_cm⁻¹": 23, "most_imaginary_phonon_(negative_or_0_if_there_is_none)_by_r²SCAN_in_cm⁻¹": 0, "top_of_the_phonon_spectrum_by_r²SCAN_in_cm⁻¹": 784, "mean_phonon_frequency_by_r²SCAN_in_cm⁻¹": 340, "ratio_of_the_lowest_phonon_gap's_upper_edge_to_its_lower_(1_if_there_is_no_gap)_by_r²SCAN": 1.14, "zero-point_energy_by_r²SCAN_in_meV_per_atom": 63.2, "vibrational_entropy_at_298_K_by_r²SCAN_in_J/(K·mol_of_atoms)": 23.2, "harmonic_heat_capacity_at_298_K_by_r²SCAN_in_J/(K·mol_of_atoms)": 19.3}, "structure": {"cell": {"a": 8.683, "c": 5.543}, "sites": [["Cu", "4d", 0, 0.5, 0.25], ["As", "8h", 0.1587, 0.2035, 0], ["O", "8g", 0.2047, 0.7047, 0.25], ["O", "8h", 0.1222, 0.4039, 0]], "relaxed_in": "r²SCAN", "starting_structure": "a measured one from the Crystallography Open Database"}, "notes_on_the_results": {"notes": ["Harmonic phonons with r²SCAN, by frozen waves at 6 distinct wavevectors, interpolated by phonopy from a superlattice that is at least 11 Å across. The LO–TO splitting is from Born charges and ε∞ found by perturbation theory with PBEsol+U, on the crystal as relaxed in that, with a U of 7 eV on Cu.", "Stability: no mode is imaginary at the wavevectors that were calculated, and the interpolation finds none between them, though it can miss a weak instability to a uniform strain.", "At Γ the optical modes are at 32, 50 (×2), 57, 61, 66, 67 (×2), 79 (×2), 84, 102 (×2), 116, 122 (×2), 131 (×2), 132, 134, 135, 165, 172, 175 (×2), 184, 190 (×2), 201, 222, 235, 248, 250 (×2), 260, 269 (×2), 270 (×2), 305, 327, 374, 380 (×2), 397, 401 (×2), 412 (×2), 422, 430, 438, 444 (×2), 459, 485, 487, 487 (×2), 491, 501 (×2), 510, 511, 531, 562, 566 (×2), 575, 588 (×2), 623, 641, 705 (×2), 749 (×2), 753, 762, 782 and 784 cm⁻¹. That is without the field of a longitudinal wave, which raises no mode above the highest. No mode elsewhere is higher.", "On the zone's boundary, where a wave doubles the cell, the lowest mode at each point is 23 cm⁻¹ at M, 34 cm⁻¹ at X, 42 cm⁻¹ at Z, 49 cm⁻¹ at R and 50 cm⁻¹ at A. The softest has 43% of its kinetic energy on As, 35% on Cu and 22% on O, and moves the atoms mostly perpendicular to c. Cu moves furthest.", "Branches, with each element's share of their kinetic energy: 44 from 0 to 327 cm⁻¹ (42% As, 35% O, 23% Cu); 32 from 374 to 691 cm⁻¹ (79% O, 16% As); 8 from 705 to 784 cm⁻¹ (90% O). The widest gap between them spans 47 cm⁻¹. The lowest gap runs from 327 to 374 cm⁻¹, and the frequency of its upper edge is 1.14 times that of its lower edge.", "The mean frequency is 340 cm⁻¹. By element it is 211 for Cu, 223 for As and 431 for O. At 298 K the root-mean-square displacement along one axis, averaged over all directions, is 0.116 Å for Cu, 0.121 Å for As and 0.138 Å for O.", "The zero-point energy is 63.2 meV per atom, and the vibrational free energy, with it, is 27 meV per atom at 298 K, −71 at 600 K and −256 at 1000 K. At 298 K the entropy is 23.2 and the heat capacity at constant volume 19.3 J/(K·mol of atoms), which is 77% of 3R. These leave out anharmonicity, thermal expansion and the spins' part.", "Along (ζ, 0, 0), ζ = 0: 0 (×3), 32, 50 (×2), 57, 61, 66, 67, 69, 79, 79, 84, 102 (×2), 116, 122 (×2), 131, 132, 133, 134, 135, 165, 172, 175, 182, 184, 190 (×2), 201, 222, 235, 248, 250, 253, 260, 269, 269, 270 (×2), 305, 327, 374, 380, 395, 397, 401 (×2), 412, 414, 422, 430, 438, 444 (×2), 459, 485, 487, 487 (×2), 491, 501, 510, 511, 529, 531, 562, 566 (×2), 575, 588, 588, 623, 641, 705, 740, 749, 753, 762, 769, 782, 784; ζ = 1/4*: 18, 22, 26, 36, 45, 51, 59, 62, 63, 65, 70, 73, 75, 81, 102 (×2), 119, 122, 122, 128, 132, 133, 135, 136, 165, 171, 175, 179, 189, 190 (×2), 199, 224, 232, 250, 251, 255, 259, 266, 267, 270 (×2), 310, 324, 376, 382, 392, 393, 401 (×2), 413, 413, 426, 432, 436, 442, 446, 457, 485, 486, 487 (×2), 493, 500, 510, 511, 529, 530, 563, 565, 568, 574, 588, 588, 625, 638, 709, 732, 749, 753, 767, 773, 780, 783; ζ = 1/2: 34 (×2), 35 (×2), 51 (×2), 55 (×2), 61 (×2), 72 (×2), 72 (×2), 102 (×2), 123 (×2), 123 (×2), 134 (×2), 135 (×2), 168 (×2), 176 (×2), 190 (×2), 195 (×2), 228 (×2), 254 (×2), 256 (×2), 263 (×2), 270 (×2), 318 (×2), 383 (×2), 387 (×2), 401 (×2), 414 (×2), 432 (×2), 437 (×2), 452 (×2), 486 (×2), 487 (×2), 497 (×2), 511 (×2), 529 (×2), 564 (×2), 571 (×2), 588 (×2), 632 (×2), 718 (×2), 751 (×2), 775 (×2), 779 (×2).", "Along (ζ, ζ, 0), ζ = 0: as above; ζ = 1/4*: 13, 25, 38, 39, 44, 51, 57, 57, 57, 63, 66, 76, 79, 83, 102, 102, 121, 122, 123, 127, 132, 133, 135, 135, 166, 170, 173, 177, 190 (×2), 190, 198, 225, 231, 251, 253, 255, 257, 262, 266, 270, 270, 311, 322, 378, 383, 389, 393, 401 (×2), 412, 414, 426, 434, 435, 444, 444, 455, 485, 486, 487, 487, 495, 502, 511, 511, 527, 530, 563, 566, 568, 573, 588, 588, 627, 635, 710, 727, 750, 756, 767, 775, 778, 782; ζ = 1/2: 23 (×2), 39 (×2), 47 (×2), 51 (×2), 54 (×2), 74 (×2), 89 (×2), 102 (×2), 122 (×2), 125 (×2), 132 (×2), 133 (×2), 168 (×2), 173 (×2), 190 (×2), 192 (×2), 228 (×2), 254 (×2), 255 (×2), 261 (×2), 270 (×2), 315 (×2), 384 (×2), 390 (×2), 401 (×2), 412 (×2), 430 (×2), 444 (×2), 444 (×2), 485 (×2), 487 (×2), 501 (×2), 511 (×2), 526 (×2), 566 (×2), 569 (×2), 589 (×2), 629 (×2), 715 (×2), 758 (×2), 769 (×2), 780 (×2).", "Along (0, 0, ζ), ζ = 0: 0 (×3), 32, 50 (×2), 57, 61, 66, 67 (×2), 79 (×2), 87, 102 (×2), 116, 122 (×2), 131 (×2), 132, 134, 135, 165, 172, 175 (×2), 184, 190 (×2), 201, 222, 235, 248, 250 (×2), 260, 269 (×2), 270 (×2), 305, 327, 374, 380 (×2), 397, 401 (×2), 412 (×2), 422, 430, 438, 444 (×2), 459, 485, 487 (×2), 491, 501 (×2), 510, 511, 531, 562, 566 (×2), 575, 588 (×2), 623, 641, 691, 705 (×2), 749 (×2), 753, 762, 782, 784; ζ = 1/4*: 26 (×2), 43, 58 (×2), 62, 68 (×2), 70, 71, 79 (×2), 97 (×2), 108, 109, 118, 130, 133, 135, 148 (×2), 154 (×2), 158 (×2), 177, 183, 196 (×2), 198, 207, 212, 221, 227 (×2), 249, 254 (×2), 257, 276 (×2), 294, 312, 379, 387 (×2), 401 (×2), 403, 411, 426, 435 (×2), 444, 454 (×2), 462, 481, 483, 498 (×2), 522, 527, 530 (×2), 549 (×2), 561, 564, 570, 588 (×2), 629, 651, 688, 706 (×2), 744 (×2), 756, 758, 775, 776; ζ = 1/2: 42 (×2), 58 (×2), 64 (×2), 68 (×2), 78 (×2), 80 (×2), 114 (×2), 117 (×2), 122 (×2), 132 (×2), 163 (×2), 164 (×2), 178 (×2), 183 (×2), 200 (×2), 200 (×2), 218 (×2), 222 (×2), 253 (×2), 261 (×2), 262 (×2), 270 (×2), 393 (×2), 393 (×2), 403 (×2), 415 (×2), 453 (×2), 459 (×2), 469 (×2), 471 (×2), 509 (×2), 511 (×2), 550 (×2), 556 (×2), 569 (×2), 583 (×2), 616 (×2), 672 (×2), 715 (×2), 733 (×2), 757 (×2), 767 (×2)."]}, "run_times": {"this_calculation": ["r²SCAN single point, 58 runs (spin-polarised): from 14 s (28 atoms, 64 k-points) to 4.7 min (56 atoms, 32 k-points) on 16 vCPUs, summing to 1.8 h.", "PBEsol+U single point, 2 runs (28 atoms, 24 k-points, spin-polarised): 26 to 29 s each on 4 vCPUs (Intel Xeon).", "PBEsol+U search for the lowest filling of the orbitals (28 atoms, 8 k-points, spin-polarised, light settings): 4.1 min on 4 vCPUs (Intel Xeon).", "PBEsol+U relaxation, 2 runs (28 atoms, spin-polarised): 20 s (90 k-points, 2 steps) and 21 s (24 k-points, 8 steps) on 16 vCPUs (Intel Xeon).", "PBEsol+U single point with band energies, 2 runs (28 atoms, 90 k-points, spin-polarised): 17 s (bands at 6 k-points) and 35 s (bands at 25 k-points) on 16 vCPUs (Intel Xeon).", "PBEsol+U DFPT permittivity and Born charges with their ground state (28 atoms, 54 k-points, 96-point k-mesh for the field's response in a reduced basis, spin-polarised): 10 min on 16 vCPUs (Intel Xeon).", "phonopy, phonon spectrum and thermal properties from given force constants (28 atoms): 4 s on 4 vCPUs (AMD EPYC).", "phonopy, phonon dispersion from given force constants (28 atoms): 2 s on 4 vCPUs (AMD EPYC).", "Together these used 33 vCPU-hours."]}}